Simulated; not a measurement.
{"formula": "La6In2CO", "space_group": "Fm-3m", "property": "optical response and colour of a metal", "method": {"name": "r²SCAN", "program": "dft", "known_error": "In our tests on 21 metals, its reflectance near 633 nm missed the measured one by 4 percentage points in the median, but by 19 to 28 in copper, TiN and AuAl₂, and in an earlier test by 38 in VN."}, "notes": ["The spectrum is that of independent particles, without local fields or spin–orbit coupling. The free electrons' damping isn't calculated, but taken as 0.1 eV. The transitions between bands are smeared by 0.1 eV, and their lifetimes, which would smooth peaks and dips, are left out.", "A reflectance is a flat surface's at normal incidence, and the colour is that of its mirror reflection in daylight. They and ε are means over polarisations. The film is free-standing and has that mean ε, and the sunlight is AM1.5G. The sphere is far smaller than the wavelength, and a value for a range is a mean over photon energy. The dip is the lowest clear local minimum from 390 to 750 nm, and its place is only rough.", "r²SCAN misplaces the f levels of La, so the transitions from or to them are unreliable.", "The lowest plasmon is taken as the first energy at which ε₁ rises through zero with an ε₂ under 2, or under 5 if that zero is sharp. The strongest peak of energy loss can lie far higher. Over 8 eV ε₁ often grazes zero, so the plasmon can be many eV wide, and another zero could have counted. Its energy hasn't been tested against measurement."], "structure": {"cell": {"a": 10.34}, "sites": [["La", "24e", 0.2487, 0, 0], ["In", "8c", 0.25, 0.25, 0.25], ["C", "4a", 0, 0, 0], ["O", "4b", 0.5, 0.5, 0.5]], "relaxed_in": "r²SCAN", "starting_structure": "a calculated one from the Alexandria database"}, "values": {"unscreened_plasma_energy_of_free_electrons_eV": 3.03, "lowest_plasmon_eV": 8.87, "interband_onset_eV": null, "reflectance_percent": {"450 nm": 48, "550 nm": 48, "633 nm": 57, "650 nm": 57}, "permittivity_at_633_nm": {"ε1": -4.1, "ε2": 19}, "dip_in_reflectance": {"wavelength_nm": 540, "reflectance_percent": 47}, "interband_ε2": {"0.5 eV": 2.3, "0.75 eV": 19, "1 eV": 19, "1.25 eV": 32, "1.5 eV": 33, "2 eV": 18, "3 eV": 8.2, "5 eV": 6.5}, "plasmonic_quality_−ε1/ε2_at_633_nm": 0.22, "colour_CIELAB": {"L*": 77, "a*": 4, "b*": 3, "C*": 5}, "sunlight_absorbed_by_an_opaque_piece_percent": 47, "daylight_through_a_10_nm_film_percent": 31, "absorption_of_a_small_sphere_in_water_um2_per_um3": {"400 to 700 nm": 22, "700 to 1350 nm": 4.1}, "mean_interband_ε2_from_800_to_2500_nm": 23}, "ground_state": {"method": "r²SCAN", "program": "dft", "energy_above_hull_meV_per_atom": 0, "magnetic_order": "none"}, "notes_on_the_results": {"notes": ["The mean ε₁ first rises through zero at 0.51 eV, but with an ε₂ of 9.3 that is too damped to count as a plasmon. The lowest zero that is sharp, or has little loss, is the plasmon at 8.87 eV.", "Up to 8 eV, the mean ε₂ of the transitions between bands has local peaks of 35 at 1.4 eV, 8.9 at 4.4 eV and 5.5 at 6.1 eV. It is already over 1 at 0.3 eV, the lowest energy that is looked at, so no onset is given. A clear window, in which it stays under 1 just above the plasmon, is looked for only where the plasmon lies under 5 eV.", "Between 0.5 and 5 eV, a small sphere of it in water absorbs with its most prominent peak at 3.50 eV, where its cross-section for each volume is 48 μm² per μm³ and ε is −0.70 + 6.5i. By 5 eV that cross-section has risen further, to 78. The sphere's plasmon needs ε₁ near −3.5 and a small ε₂."]}, "run_times": {"this_property": ["r²SCAN single point with independent-particle optics (10 atoms, 6×6×6 k-mesh, 200 bands, k·p interpolation between the k-points): 66 s on 4 vCPUs (AMD EPYC)."]}}